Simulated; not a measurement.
{"formula": "K2AgVCl6", "space_group": "C2/m", "property": "Bader charges", "method": {"name": "r²SCAN+U+rVV10 (U = 1 eV on V), with Bader's analysis of the density", "program": "our DFT code", "known_error": "In our tests on over 100 crystals, our DFT code's and VASP's mean charges of an element differed by 0.01 e in the median, and by about 0.3 e at most, in perchlorates, where our DFT code's match a calculation with all the electrons."}, "notes": ["A Bader charge is not an oxidation state: in a salt it's usually smaller, and in an alloy it also counts how the atoms share the space.", "Our own script averages the atoms' charges, and gives any maximum of the density on a bond between two like atoms of a non-metal or metalloid to those atoms.", "The remaining notes are on the crystal's structure and ground state.", "In our tests on five chlorides and bromides, the gap in r²SCAN with a U was up to 1.5 eV too narrow.", "r²SCAN+U+rVV10 can choose the wrong magnetic order, or give one to a crystal that really has none.", "With a U, an order of the d orbitals can distort a crystal far more than it really does."], "caution": "The crystal's structure or ground state is in some doubt; see the notes after the results.", "structure": {"cell": {"a": 11.605, "b": 6.84, "c": 6.613, "beta": 103.7}, "sites": [["K", "4i", 0.328, 0, 0.2625], ["Ag", "2a", 0, 0, 0], ["V", "2c", 0, 0, 0.5], ["Cl", "4i", 0.1716, 0, 0.7985], ["Cl", "8j", 0.088, 0.2458, 0.3302]], "relaxed_in": "r²SCAN+U+rVV10 (U = 1 eV on V)", "starting_structure": "a calculated one, made by putting other elements into a structure from the Materials Project or the Crystallography Open Database and relaxing it with the learned potential PET-OMat"}, "values": {"mean_charges_e": {"K": 0.88, "Ag": 0.59, "V": 1.77, "Cl": -0.69}, "mean_basin_volumes_Å3": {"K": 21.4, "Ag": 19.8, "V": 9.3, "Cl": 29.7}}, "ground_state": {"method": "r²SCAN+U+rVV10", "program": "our DFT code", "energy_above_hull_meV_per_atom": 22, "magnetic_order": "antiferromagnetic", "kind_of_order_is_decided_in_this_method": false}, "notes_on_the_results": {"notes": ["The remaining notes are on the crystal's structure and ground state.", "The crystal's relaxation began in space group P-3m1 with 10 atoms in the primitive cell, and didn't keep that symmetry.", "Another structure of this formula, one from Alexandria in space group P-1, lies 17 meV per atom below the crystal.", "The magnetic order is undecided, since the lowest states are too close to rank with confidence.", "The gap depends on the order: in r²SCAN+U+rVV10 and on the same k-points, another state, with a net moment of 2.0 μB per formula unit, has a gap that is 0.06 eV narrower."]}, "run_times": {"this_property": ["Our DFT code, r²SCAN+U+rVV10 single point with Bader charges (20 atoms, 98 k-points, spin-polarised): 64 s on 16 vCPUs (Intel Xeon)."]}}